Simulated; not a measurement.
{"formula": "Rb2Ni3S4", "space_group": "Fmmm", "property": "lattice thermal conductivity", "of": {"temperature_K": 600}, "method": {"name": "the phonons' Boltzmann equation with three-phonon, four-phonon and isotope scattering, and wave-like tunnelling between branches, on forces from r²SCAN", "program": "The DFT code, phono3py 4.13 and FourPhonon 1.3, with our own scripts for the force constants", "known_error": "In our test of r²SCAN near 300 K on 44 crystals that are bonded in three dimensions, it lay typically 13% above single crystals' measured values and 50% above polycrystals', and one in ten was off by a factor of 2."}, "notes": ["The crystal is taken as perfectly ordered, and any mixing of its elements on one kind of site, as in a solid solution, would usually lower the conductivity, and greatly if their masses differ widely.", "The conductivity is a mean over directions, for the perfect lattice as it is at 0 K, whether or not that survives to this temperature.", "The force constants were fitted to the forces in 132 randomly displaced supercells, with Born charges found by perturbation theory with r²SCAN.", "The strongest bonds set the cubic forces' share, which says little of a loosely held atom.", "The carriers' medians are weighted by the heat that each mode carries, and that of the free path needn't be the product of the other two. These medians follow whichever modes still carry the heat, so more scattering can raise them.", "The carriers' speed along a direction is only its part that way, and the figures that name no direction are of the mean.", "Branches are counted from the lowest at each wavevector.", "The phonons' mesh has 1,100 wavevectors, and a listed mode's share of the heat is that of all its equivalent wavevectors together. The modes nearest Γ also stand for the longer waves that the mesh misses, so their shares, and those of the lowest frequencies, depend on the mesh. The four-phonon rates are sampled at random, so the lifetime and share of a mode that is scattered mostly that way can be far off.", "Tunnelling between branches is in the conductivity, and is left out of the shares of the heat and of the medians.", "An element's sites are numbered in the order in which the structure lists them.", "Wavevectors q are in the reciprocal axes of the conventional cell."], "structure": {"cell": {"a": 5.865, "b": 9.934, "c": 13.804}, "sites": [["Rb", "8i", 0, 0, 0.3383], ["Ni", "4a", 0, 0, 0], ["Ni", "8e", 0.25, 0.25, 0], ["S", "16m", 0, 0.1677, 0.1037]], "relaxed_in": "r²SCAN", "starting_structure": "a calculated one from the Materials Project"}, "values": {"conductivity_W_per_m_K": 1.5, "conductivity_by_axis_W_per_m_K": {"a": 2.1, "b": 1.9, "c": 0.31}, "isotopically_pure_conductivity_W_per_m_K": 1.5, "conductivity_in_100_nm_grains_W_per_m_K": 1.3, "conductivity_by_axis_within_one_100_nm_grain_W_per_m_K": {"a": 1.9, "b": 1.8, "c": 0.27}, "frequency_below_which_heat_is_carried_in_100_nm_grains_cm-1": {"50%": 65, "90%": 177}, "percent_of_heat_by_the_lowest_three_branches_in_100_nm_grains": 50, "lattice_thermal_diffusivity_mm2_per_s": 0.81, "isochoric_heat_capacity_MJ_per_m3_K": 1.81, "heat_carriers": {"median_free_path_nm": 5.0, "median_speed_km_per_s": 2.0, "median_lifetime_ps": 2.8, "percent_of_heat_capacity_that_carries_half_the_heat": 4.4}, "heat_carriers_along_the_best_direction": {"median_speed_km_per_s": 1.8, "median_lifetime_ps": 2.6, "percent_of_heat_capacity_that_carries_half_the_heat": 3.2}, "heat_carriers_along_the_worst_direction": {"median_speed_km_per_s": 1.2, "median_lifetime_ps": 6.6, "percent_of_heat_capacity_that_carries_half_the_heat": 0.23}, "frequency_below_which_heat_is_carried_cm-1": {"50%": 56, "90%": 172}, "percent_of_heat_by_frequency_cm-1": {"0 to 25": 10, "25 to 50": 32, "50 to 75": 15, "75 to 100": 3, "100 to 125": 13, "125 to 150": 8, "150 to 175": 9, "175 to 200": 2, "200 to 225": 3, "over 225": 4}, "percent_of_heat_by_branch": {"1": 16, "2": 17, "3": 21, "4": 2, "5": 1, "6": 1, "7 to 27": 42}, "modes_that_carry_the_most_heat": [{"branch": 3, "at": "q = (1/11, 1/5, 1/5)", "equivalent_wavevectors": 8, "frequency_cm-1": 37, "speed_km_per_s": 3.9, "lifetime_ps": 8.6, "percent_of_heat": 2.2}, {"branch": 3, "at": "q = (0, 1/5, 1/5)", "equivalent_wavevectors": 4, "frequency_cm-1": 30, "speed_km_per_s": 4.1, "lifetime_ps": 11, "percent_of_heat": 1.9}, {"branch": 3, "at": "q = (1/11, 0, 0)", "equivalent_wavevectors": 2, "frequency_cm-1": 23, "speed_km_per_s": 4.3, "lifetime_ps": 18, "percent_of_heat": 1.6}, {"branch": 3, "at": "q = (1/11, 1/5, 0)", "equivalent_wavevectors": 4, "frequency_cm-1": 36, "speed_km_per_s": 4.1, "lifetime_ps": 10, "percent_of_heat": 1.6}, {"branch": 3, "at": "q = (0, 1/5, 0)", "equivalent_wavevectors": 2, "frequency_cm-1": 30, "speed_km_per_s": 4.3, "lifetime_ps": 13, "percent_of_heat": 1.5}, {"branch": 3, "at": "q = (1/11, 0, 1/5)", "equivalent_wavevectors": 4, "frequency_cm-1": 25, "speed_km_per_s": 4.0, "lifetime_ps": 11, "percent_of_heat": 1.4}, {"branch": 3, "at": "q = (0, 0, 1/5)", "equivalent_wavevectors": 2, "frequency_cm-1": 13, "speed_km_per_s": 2.6, "lifetime_ps": 35, "percent_of_heat": 1.0}, {"branch": 3, "at": "q = (1/11, 1/5, 2/5)", "equivalent_wavevectors": 8, "frequency_cm-1": 39, "speed_km_per_s": 3.4, "lifetime_ps": 5.8, "percent_of_heat": 0.9}], "heat_capacity_weighted_anharmonic_linewidth_percent_of_frequency": 3.2, "that_linewidth_without_four_phonon_scattering_percent": 1.9, "cubic_forces_at_classical_thermal_displacements_percent_of_harmonic": 29, "four_phonon_percent_of_heat_carrying_phonons_scattering": 23, "tunnelling_percent_of_conductivity": 9}, "ground_state": {"method": "r²SCAN", "program": "dft", "energy_above_hull_meV_per_atom": 0, "magnetic_order": "none"}, "notes_on_the_results": {"notes": ["The conductivity would be 36% higher without four-phonon scattering, and unchanged in the relaxation-time approximation.", "Our own correction for the longest sound waves, which phono3py's mesh samples poorly, gives 6% of the conductivity.", "The grains' walls are taken to scatter every phonon. The conductivity in grains includes 0.13 W/(m K) of tunnelling, which was calculated again with the walls' scattering added to the modes' widths. The values by axis within one grain include tunnelling.", "Tunnelling isn't calculated again for the mean values without four-phonon scattering and with one isotope of each element, but is held at 0.13 W/(m K).", "By the fitted force constants, the lowest optical mode at Γ is 68 cm⁻¹, moving the atoms mostly along b, with 99% of its kinetic energy on Rb; and the lowest mode of the waves that double the cell, at the zone-boundary point q = (0, 0, 1), is 16 cm⁻¹, moving the atoms mostly along b, with 39% of its kinetic energy on Rb, 35% on Ni (23% on Ni2 and 12% on Ni1) and 25% on S. Under 40 cm⁻¹ the fit can be off by tens of cm⁻¹, and can hide a weak instability. A mode can be low because its atoms are heavy, so these shares needn't show which atom is held most loosely.", "A separate calculation of its harmonic spectrum, by frozen waves, found no imaginary mode at its own wavevectors.", "The remaining notes are on the crystal's structure and ground state.", "At its size, the gap in r²SCAN is typically 20 to 40% too narrow, by our tests, and can be under half the real one."]}, "run_times": {"this_property": ["Drawing of randomly displaced supercells: 1 s on 4 vCPUs (AMD EPYC).", "r²SCAN single point, 76 runs: from 8 s (45 atoms, 6 k-points) to 17 s (45 atoms, 12 k-points) on 16 vCPUs (AMD EPYC), summing to 14 min.", "r²SCAN single point, 60 runs: from 13 s (27 atoms, 12 k-points) to 43 s (36 atoms, 9 k-points) on 4 vCPUs (AMD EPYC), summing to 23 min.", "r²SCAN DFPT permittivity and Born charges with their ground state (9 atoms, 135 k-points, further k-points of its own for the field's response): 35 s on 16 vCPUs (AMD EPYC).", "phono3py and FourPhonon, phonon Boltzmann transport with three-phonon scattering and randomly sampled four-phonon processes, after a fit of force constants to given forces (9 atoms, 1,100 three-phonon q-points): 3.9 min on 16 vCPUs (AMD EPYC).", "Together these used 6.6 vCPU-hours."]}}